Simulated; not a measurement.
{"formula": "InCrSe3", "space_group": "Cmc2_1", "property": "relaxed structure and formation energy", "method": {"name": "r²SCAN+rVV10", "program": "dft", "known_error": "On layered crystals in our tests, it missed measured formation enthalpies by 0.08 eV per atom and volumes by 1.9% on average. Its competing phases and elements may have used any of our builds. Put on one zero, their energies agreed within 0.13 meV per atom in nine of ten, but about one magnetic run in fifty ended in another state."}, "notes": ["A learned potential took the relaxation's first steps, and DFT finished it. No distortion of lower symmetry was looked for, except any that an order of spins or orbitals brings, so the crystal may be unstable against one.", "The hull is built from a list of measured and predicted phases of these elements, in the same method. Most of those were relaxed by a learned potential and then loosely by DFT, which in a few left the potential's cell as it was.", "In our tests the cohesive energies of 22 transition metals missed by 0.4 eV per atom on average, and a compound carries its elements' errors in proportion.", "A label such as Se1 counts that element's sites, in the structure's order.", "The formation energy is relative to fcc In, antiferromagnetic bcc Cr and trigonal Se.", "Its gap is called direct or indirect in the zone of the magnetic cell, which is twice as large as the crystal's primitive cell and folds its bands.", "Without a U, the gap in r²SCAN+rVV10 of a compound with moments on an open d shell can be several times too narrow.", "r²SCAN+rVV10 can choose the wrong magnetic order, or give one to a crystal that really has none."], "structure": {"cell": {"a": 3.905, "b": 18.91, "c": 6.428}, "sites": [["In", "4a", 0, 0.1209, 0], ["Cr", "4a", 0, 0.3282, 0.0549], ["Se", "4a", 0, 0.1052, 0.3914], ["Se", "4a", 0, 0.2345, 0.7572], ["Se", "4a", 0, 0.4363, 0.2997]], "relaxed_in": "r²SCAN+rVV10", "before_relaxation": {"source": "a calculated one from the Alexandria database", "space_group": "Cmc2_1", "cell": {"a": 3.946, "b": 19.915, "c": 6.484}, "sites": [["In", "4a", 0, 0.1266, 0], ["Cr", "4a", 0, 0.324, 0.0545], ["Se", "4a", 0, 0.112, 0.3939], ["Se", "4a", 0, 0.2352, 0.7559], ["Se", "4a", 0, 0.4279, 0.2961]]}}, "values": {"formation_energy_eV_per_atom": -0.721, "energy_above_hull_meV_per_atom": 33, "cohesive_energy_eV_per_atom": 3.62, "band_gap_eV": 0.82, "gap_is_direct": false, "least_direct_gap_eV": 1.18, "density_g_per_cm3": 5.65, "volume_Å3_per_atom": 23.74, "magnetic_order": "antiferromagnetic", "kind_of_order_is_decided_in_this_method": true, "net_moment_μB_per_formula_unit": 0.0, "dimensions_of_bonding": 2, "is_polar": true, "nearest_neighbours_Å": {"In–Se": 2.53, "Cr–Se": 2.55}, "neighbours": {"In": "4 Se (1 at 2.53, 2 at 2.58 and 1 at 2.65 Å) [InSe₄, with angles of 93, 99, 117 and 133°]", "Cr": "6 Se at 2.55 to 2.63 Å [CrSe₆ octahedron, angles 82 to 100°]", "Se1": "1 In at 2.53 Å and 2 Cr at 2.55 Å", "Se2": "3 Cr (1 at 2.61 and 2 at 2.63 Å) and 1 In at 2.65 Å", "Se3": "2 In at 2.58 Å and 1 Cr at 2.58 Å"}, "shortest_distances_of_other_pairs_Å": {"In–Cr": 3.6, "In–In": 3.91, "Cr–Cr": 3.91}, "lowest_mixture_of_other_formulas": [{"formula": "Cr2Se3", "space_group": "R-3", "share_of_atoms": 0.5, "formation_energy_eV_per_atom": -0.834, "structure_is_from": "the Materials Project"}, {"formula": "In2Se3", "space_group": "I4_1/amd", "share_of_atoms": 0.5, "formation_energy_eV_per_atom": -0.674, "structure_is_by_analogy": true}], "energy_above_that_mixture_meV_per_atom": 33}, "notes_on_the_results": {"notes": ["Through its 4 Se, In shares edges with 2 Cr, and corners with 2 In (In–Se–In 99°) and 3 Cr. Through its 6 Se, Cr shares edges with 2 In and 2 Cr, and corners with 3 In and 4 Cr (Cr–Se–Cr 132°).", "The strongest bonds, judged by their lengths, form layers, and the shortest contact between those is Se–Se at 3.79 Å.", "Another structure of this formula, one built by analogy with a form of GaCrSe₃, in space group Pnma, lies 2 meV per atom below the crystal, which counts as a tie, and its volume is about 10% larger."]}, "run_times": {"relaxation_and_ground_state": ["The learned potential PET-OMat, first guess at the structure, which DFT may not use (10 atoms): 10 s on 4 vCPUs (AMD EPYC).", "r²SCAN+rVV10 single point, 6 runs (10 atoms): from 14 s (60 k-points, light settings) to 21 s (36 k-points, spin-polarised) on 4 vCPUs (AMD EPYC), summing to 1.9 min.", "r²SCAN+rVV10 single point, 7 runs (spin-polarised): from 10 s (20 atoms, 30 k-points, light settings) to 17 s (20 atoms, 40 k-points, light settings) on 16 vCPUs (AMD EPYC), summing to 90 s.", "r²SCAN+rVV10 relaxation, 5 runs (spin-polarised): from 14 s (10 atoms, 135 k-points, 2 steps) to 44 s (20 atoms, 80 k-points, 5 steps) on 16 vCPUs (AMD EPYC), summing to 2.2 min.", "r²SCAN+rVV10 single point with band energies, 2 runs (20 atoms, 80 k-points, spin-polarised): 51 s (bands at 35 k-points) and 72 s (bands at 89 k-points) on 16 vCPUs (AMD EPYC).", "Together these used 1.7 vCPU-hours."]}}